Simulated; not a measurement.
{"material": "amorphous SiO₂/largely crystalline HfO₂ with an oxide layer of 50% Ba and 50% Nd", "family": "dipole layers between amorphous silica and largely crystalline hafnia", "design": {"dopant": "Ba", "codopant": "Nd", "share": 50}, "added_cations_1e14_per_cm2": {"Ba": 3.63, "Nd": 3.63}, "method": "Learned potentials made this structure. NEP89 quenched the two films, and PET-MAD relaxed them, and then, with every mass set to 25 u, melted the middle of the stack at 5000 K, held it at 3200 K for 4.5 ps, cooled it to 1400 K in 9 ps and then to 100 K, and relaxed it. r²SCAN in our DFT code at 500 eV (PAW, Γ point, dipole correction) then relaxed it for up to 12 steps, towards 0.12 eV/Å. Atoms tagged 0 stayed where the potentials put them, and those tagged 2 moved as one body. The undoped stacks' and crystalline oxides' values were calculated beforehand in our DFT code, with the same PAW files. A threshold shift is the vacuum step of a blank, which is the same stack with a layer of HfO₂, less this stack's. The learned potential is poor for open 4f shells, so it melted La in place of Nd, and only the DFT relaxation tells the two apart. There Nd is trivalent, with its 4f electrons held in the core, so their levels are left out of the gap.", "check_against_measurements": "This method missed its check: for six elements, differences between mean shifts were 0.32 V off, where 0.25 was allowed and predicting no change gives 0.44. That supports a large change's direction, and not its size. The other quantities are unchecked. No measured shift was compared for Ba. No measured shift was compared for Nd.", "limits": "There is no silicon channel, gate metal or fixed charge, and the layer was put at the interface by hand. The potentials have no explicit long-range electrostatics. PET-MAD's energies favour large dipoles more than r²SCAN's do, so it probably exaggerates differences between layers. The slab's free faces can set its gap. The melt's height is fixed by an assumed volume for each oxide, which the added thickness mostly repeats.", "note": "This is one small glass. Its step scatters from glass to glass by 0.6 to 1.2 V, depending on the layer, so only the mean of many is a prediction. A state's shares are as our DFT code divides it among the atoms, and another division would give other shares.", "caution": "Some of these results are doubtful; see the notes after them.", "zero_of_the_shifts": "The blank only adds HfO₂ to HfO₂, which should shift nothing, yet its vacuum step lies 0.26 ± 0.05 V from that of the stack with no layer, for an unknown cause. So the zero of these shifts is unsure by about that much, and those from the blank were mostly more negative than the measured ones.", "threshold_shift_of_all_cells_V": {"mean": -1.04, "standard_error": 0.076, "cells": 128, "mean_from_the_stack_with_no_layer": -0.775}, "r2SCAN": {"vacuum_step_hafnia_less_silica_eV": -1.725, "slab_gap_eV": 3.687, "highest_filled_state_shares": {"O": 0.94, "Si": 0.02, "Hf": 0.02, "Nd": 0.0, "Ba": 0.01}, "lowest_empty_state_shares": {"O": 0.4, "Si": 0.0, "Hf": 0.59, "Nd": 0.01, "Ba": 0.0}, "threshold_shift_V": -0.13, "largest_force_left_eV_per_angstrom": 0.101, "dopants": {"Ba": {"effective_coordination_number": 5.13, "oxygen_bond_angstrom": 2.673, "share_of_its_oxygens_on_Si": 0.72, "share_of_its_oxygens_on_Hf": 0.28}, "Nd": {"effective_coordination_number": 4.83, "oxygen_bond_angstrom": 2.336, "share_of_its_oxygens_on_Si": 0.45, "share_of_its_oxygens_on_Hf": 0.65}}, "Si_O_Si_bridges": 41, "oxygens_on_one_Si": 14, "O_O_bonds": 0}, "structure_from_the_learned_potentials": {"cell_angstrom": [10.5, 10.5, 30.0], "elements": "O O O O O O O O O O Si O O Si O Si O Si Si Si O O Si O Si Si O O O O O O O O O Si Si Si Si O O O O Si Si Si Si O O O O O O Si O Si Si Si O Si Si O O O Si O O O O O O O Hf O O Hf O O O Hf Hf O Hf O Hf Hf Hf Hf O Hf O O Hf O O O Hf Hf Hf O O O O O O O O O O O O Hf Hf O Hf Hf O O O Hf O O Hf O O O O O Hf O O O O O O Hf O O Hf O O O O Hf Nd Ba O O O O O O Ba O O O O Ba Nd Nd Nd Ba", "tags": "000000101001100110010111001110000001011111110011010100101011101010111111111211222211112211212122112222211112221211221211111121212122122122112222111111111111111111", "positions_angstrom": [[5.554, 1.892, 6.47], [6.562, 4.452, 5.962], [10.26, 9.547, 7.908], [0.335, 1.472, 9.026], [4.855, 10.169, 7.835], [3.696, 0.195, 5.494], [1.276, 6.891, 15.09], [0.95, 10.071, 5.581], [1.405, 8.56, 12.605], [6.982, 8.707, 7.936], [5.445, 3.518, 6.764], [5.709, 7.077, 14.703], [4.784, 1.402, 11.236], [2.313, 3.588, 6.398], [0.058, 5.784, 8.173], [3.552, 7.009, 9.81], [1.065, 2.301, 16.993], [0.138, 5.9, 6.559], [1.889, 1.726, 8.63], [7.262, 6.736, 14.536], [4.656, 7.613, 8.74], [2.38, 5.94, 9.322], [3.073, 0.029, 17.503], [8.096, 3.647, 9.543], [2.177, 0.62, 5.954], [10.296, 10.442, 9.236], [5.625, 4.8, 12.709], [2.599, 1.654, 12.801], [9.446, 2.185, 11.281], [8.821, 9.131, 5.877], [3.919, 3.954, 6.306], [5.776, 3.847, 8.354], [0.394, 7.495, 6.209], [2.238, 0.575, 7.562], [6.264, 9.827, 5.694], [5.707, 0.094, 11.52], [7.304, 8.705, 6.322], [3.358, 2.094, 11.454], [0.75, 5.812, 9.627], [1.149, 4.289, 14.528], [8.816, 0.052, 9.854], [6.671, 5.596, 10.483], [2.813, 8.317, 10.38], [4.092, 5.105, 12.163], [7.601, 5.665, 6.404], [6.919, 4.729, 9.158], [8.682, 0.677, 11.345], [5.332, 9.874, 12.874], [7.612, 5.646, 8.027], [4.258, 6.264, 11.052], [9.173, 5.46, 5.958], [9.454, 10.402, 12.503], [2.057, 3.175, 7.946], [10.387, 9.056, 6.365], [0.74, 9.766, 10.336], [5.102, 0.3, 6.35], [7.038, 5.326, 12.058], [5.566, 8.991, 8.7], [0.044, 4.523, 10.431], [1.33, 8.441, 11.023], [9.152, 3.698, 10.753], [7.103, 7.134, 5.867], [7.58, 6.59, 12.907], [1.957, 2.213, 5.532], [2.138, 5.57, 14.671], [1.336, 4.87, 6.048], [5.753, 9.571, 10.206], [8.336, 4.326, 12.038], [3.525, 3.736, 11.544], [0.437, 7.124, 10.545], [2.635, 1.76, 10.037], [7.144, 0.866, 11.645], [8.4, 2.798, 19.148], [9.864, 6.742, 18.667], [8.436, 4.317, 20.613], [1.413, 7.144, 22.974], [8.426, 6.875, 20.832], [1.388, 9.599, 20.34], [8.412, 5.778, 24.449], [10.163, 4.479, 24.078], [4.915, 1.895, 22.977], [4.915, 5.776, 24.446], [10.152, 5.475, 20.337], [8.366, 1.574, 20.823], [4.972, 2.882, 19.021], [8.35, 8.104, 19.178], [6.661, 9.728, 24.076], [6.666, 4.482, 24.076], [3.082, 5.73, 13.285], [6.635, 0.133, 20.442], [6.661, 8.255, 22.684], [3.177, 3.895, 18.773], [1.412, 1.893, 22.978], [1.346, 6.816, 20.752], [1.412, 8.584, 24.499], [8.411, 0.526, 24.453], [5.002, 8.041, 19.057], [10.142, 0.086, 20.449], [10.161, 9.73, 24.077], [3.164, 3.005, 22.692], [10.163, 3.005, 22.69], [8.41, 8.585, 24.496], [4.916, 3.335, 24.503], [1.374, 4.332, 20.498], [3.344, 6.687, 18.863], [10.108, 4.02, 18.717], [6.742, 6.767, 18.833], [4.909, 0.526, 24.448], [10.163, 8.255, 22.686], [3.163, 8.256, 22.686], [1.593, 10.055, 17.066], [8.412, 7.143, 22.971], [3.162, 5.42, 20.374], [8.404, 9.498, 20.682], [4.912, 7.144, 22.972], [3.164, 4.479, 24.079], [1.586, 1.649, 20.804], [1.414, 5.774, 24.447], [4.921, 9.552, 20.627], [6.682, 5.425, 20.394], [3.081, 1.307, 18.602], [3.439, 9.426, 18.666], [10.293, 0.75, 17.091], [4.989, 6.835, 20.836], [8.414, 3.336, 24.503], [9.761, 9.527, 18.466], [10.16, 5.726, 22.491], [8.522, 1.873, 17.185], [8.413, 1.893, 22.978], [4.801, 1.615, 20.753], [1.412, 3.333, 24.506], [3.155, 0.477, 22.492], [10.229, 1.524, 19.099], [3.163, 5.728, 22.492], [10.158, 0.477, 22.493], [3.166, 0.186, 20.452], [4.912, 8.584, 24.5], [6.66, 0.478, 22.492], [1.399, 2.864, 19.053], [9.951, 0.189, 15.267], [1.41, 0.525, 24.451], [6.664, 5.728, 22.489], [6.666, 3.006, 22.689], [3.161, 9.731, 24.077], [1.404, 7.992, 18.552], [3.783, 8.618, 14.19], [8.365, 7.758, 15.143], [6.604, 1.465, 18.942], [4.091, 0.18, 16.297], [4.929, 7.858, 17.114], [3.275, 5.195, 15.784], [4.942, 4.331, 20.529], [3.216, 2.609, 15.325], [7.446, 5.339, 15.38], [6.725, 4.036, 18.764], [6.727, 9.375, 18.704], [5.252, 2.572, 16.997], [0.232, 2.052, 13.512], [10.09, 8.746, 14.031], [6.5, 0.689, 16.765], [5.359, 5.74, 16.62], [9.791, 5.121, 16.274]]}, "structure_after_r2SCAN": {"cell_angstrom": [10.5, 10.5, 30.0], "elements": "O O O O O O O O O O Si O O Si O Si O Si Si Si O O Si O Si Si O O O O O O O O O Si Si Si Si O O O O Si Si Si Si O O O O O O Si O Si Si Si O Si Si O O O Si O O O O O O O Hf O O Hf O O O Hf Hf O Hf O Hf Hf Hf Hf O Hf O O Hf O O O Hf Hf Hf O O O O O O O O O O O O Hf Hf O Hf Hf O O O Hf O O Hf O O O O O Hf O O O O O O Hf O O Hf O O O O Hf Nd Ba O O O O O O Ba O O O O Ba Nd Nd Nd Ba", "tags": "000000101001100110010111001110000001011111110011010100101011101010111111111211222211112211212122112222211112221211221211111121212122122122112222111111111111111111", "positions_angstrom": [[5.554, 1.892, 6.47], [6.562, 4.452, 5.962], [10.26, 9.547, 7.908], [0.335, 1.472, 9.026], [4.855, 10.169, 7.835], [3.696, 0.195, 5.494], [1.443, 6.887, 15.108], [0.95, 10.071, 5.581], [1.446, 8.55, 12.588], [6.982, 8.707, 7.936], [5.445, 3.518, 6.764], [5.878, 7.047, 14.728], [4.73, 1.298, 11.307], [2.313, 3.588, 6.398], [0.058, 5.784, 8.173], [3.562, 6.987, 9.796], [1.271, 2.187, 16.996], [0.138, 5.9, 6.559], [1.889, 1.726, 8.63], [7.414, 6.66, 14.519], [4.656, 7.613, 8.74], [2.385, 5.923, 9.316], [3.27, -0.058, 17.494], [8.097, 3.639, 9.531], [2.177, 0.62, 5.954], [10.296, 10.442, 9.236], [5.672, 4.786, 12.697], [2.539, 1.68, 12.804], [9.457, 2.159, 11.264], [8.821, 9.131, 5.877], [3.919, 3.954, 6.306], [5.776, 3.847, 8.354], [0.394, 7.495, 6.209], [2.238, 0.575, 7.562], [6.264, 9.827, 5.694], [5.726, 0.042, 11.531], [7.304, 8.705, 6.322], [3.339, 2.064, 11.465], [0.758, 5.802, 9.621], [1.255, 4.282, 14.579], [8.823, 0.019, 9.875], [6.715, 5.605, 10.482], [2.835, 8.293, 10.38], [4.141, 5.075, 12.134], [7.601, 5.665, 6.404], [6.919, 4.729, 9.158], [8.672, 0.668, 11.351], [5.436, 9.777, 12.88], [7.612, 5.646, 8.027], [4.291, 6.219, 11.01], [9.173, 5.46, 5.958], [9.403, 10.402, 12.546], [2.057, 3.175, 7.946], [10.387, 9.056, 6.365], [0.759, 9.759, 10.323], [5.102, 0.3, 6.35], [7.084, 5.306, 12.044], [5.566, 8.991, 8.7], [0.056, 4.508, 10.419], [1.35, 8.43, 11.005], [9.167, 3.672, 10.728], [7.103, 7.134, 5.867], [7.661, 6.559, 12.881], [1.957, 2.213, 5.532], [2.266, 5.549, 14.674], [1.336, 4.87, 6.048], [5.776, 9.55, 10.206], [8.361, 4.284, 12.03], [3.588, 3.694, 11.543], [0.454, 7.117, 10.537], [2.64, 1.756, 10.034], [7.128, 0.894, 11.622], [8.602, 2.723, 19.113], [10.098, 6.697, 18.653], [8.638, 4.223, 20.589], [1.616, 7.035, 22.948], [8.618, 6.783, 20.798], [1.587, 9.528, 20.329], [8.616, 5.67, 24.423], [10.366, 4.37, 24.052], [5.118, 1.786, 22.951], [5.118, 5.667, 24.42], [10.35, 5.393, 20.303], [8.557, 1.477, 20.786], [5.158, 2.823, 19.014], [8.545, 8.027, 19.147], [6.864, 9.619, 24.05], [6.869, 4.374, 24.05], [3.139, 5.717, 13.249], [6.826, 0.043, 20.412], [6.864, 8.147, 22.658], [3.358, 3.823, 18.775], [1.615, 1.785, 22.952], [1.541, 6.732, 20.741], [1.615, 8.475, 24.473], [8.614, 0.417, 24.427], [5.197, 7.948, 19.019], [10.323, -0.0, 20.422], [10.364, 9.621, 24.051], [3.367, 2.896, 22.666], [10.366, 2.897, 22.664], [8.613, 8.476, 24.47], [5.119, 3.227, 24.477], [1.552, 4.245, 20.487], [3.51, 6.612, 18.856], [10.299, 3.951, 18.681], [6.947, 6.683, 18.784], [5.112, 0.417, 24.422], [10.366, 8.146, 22.66], [3.366, 8.148, 22.66], [1.788, 9.94, 17.107], [8.615, 7.035, 22.945], [3.346, 5.328, 20.346], [8.591, 9.398, 20.665], [5.115, 7.035, 22.946], [3.367, 4.37, 24.053], [1.795, 1.564, 20.781], [1.617, 5.666, 24.421], [5.131, 9.461, 20.615], [6.885, 5.344, 20.359], [3.299, 1.228, 18.58], [3.657, 9.352, 18.658], [10.497, 0.647, 17.082], [5.198, 6.741, 20.805], [8.617, 3.228, 24.477], [9.964, 9.454, 18.461], [10.363, 5.618, 22.465], [8.709, 1.749, 17.157], [8.616, 1.784, 22.952], [5.0, 1.527, 20.74], [1.615, 3.224, 24.48], [3.358, 0.369, 22.466], [10.418, 1.453, 19.09], [3.366, 5.62, 22.466], [10.362, 0.368, 22.467], [3.379, 0.105, 20.431], [5.116, 8.475, 24.474], [6.863, 0.369, 22.466], [1.585, 2.782, 19.038], [10.255, 0.136, 15.23], [1.613, 0.416, 24.425], [6.868, 5.619, 22.463], [6.869, 2.897, 22.663], [3.364, 9.622, 24.051], [1.606, 7.956, 18.629], [3.878, 8.524, 14.206], [8.593, 7.61, 15.102], [6.77, 1.409, 18.929], [4.281, 0.117, 16.283], [5.07, 7.766, 17.103], [3.462, 5.142, 15.717], [5.144, 4.25, 20.512], [3.348, 2.554, 15.288], [7.556, 5.243, 15.343], [6.923, 3.964, 18.741], [6.926, 9.314, 18.654], [5.407, 2.586, 16.977], [0.201, 2.13, 13.535], [10.187, 8.774, 13.979], [6.627, 0.693, 16.789], [5.512, 5.665, 16.552], [9.929, 5.228, 16.27]]}, "notes_on_the_results": {"known_limit": "Where our DFT code holds a lanthanide's 4f shell in the core, it uses pslibrary's PAW files with an added f projector. That projector was set by agreement with VASP, so a repeat in VASP isn't wholly independent. "}, "run_times": ["melt and quench of 2 cells with the learned potential PET-MAD, 64 runs (162 atoms): 2,136 to 4,537 s each on 4 vCPUs (AMD EPYC, Intel Xeon).", "r²SCAN relaxation in our DFT code, 128 runs (162 atoms): 134 to 1,223 s each on 16 vCPUs (AMD EPYC, Intel Xeon).", "HSE06 single point in our DFT code, 4 runs (162 atoms): 414 to 756 s each on 16 vCPUs (AMD EPYC, Intel Xeon)."]}